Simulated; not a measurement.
{"material": "amorphous Si₆₆Al₃₄ oxynitride with 64% N", "family": "silicate glasses and oxynitrides", "design": {"base": "Si", "second": "Al", "second_percent": 34, "third": null, "third_percent": 0, "fourth": null, "fourth_percent": 0, "nitrogen": 64}, "nominal_atomic_percent": {"Al": 14.25, "N": 37.18, "O": 20.91, "Si": 27.66}, "method": "One cell of this glass, which learned potentials quenched from the melt and DFT then relaxed. One cell's values scatter about the glass's. Springs kept the hot anions from pairing. So fast a quench leaves more disorder than a real glass has, and the composition may really crystallise or unmix. VASP then calculated the cells in r²SCAN+rVV10 at one k-point, without spin. A cell counts as relaxed if no force is over 0.15 eV/Å. A learned potential proposes how the ions follow a strain or a field, and directions in which it slides are pinned. That can leave one cell's modulus a fifth too high. The moduli are Voigt's averages, an upper bound. Neighbours are counted within 1.32 times the cation's usual distance to its three nearest anions, and their means are over the cations. The mean bond length averages each kind of bond's median. The formation energy is from the elements' crystals and molecules, whose runs had their own cutoff and k-meshes, with no correction. The electrons' responses are plain r²SCAN's. The spectrum is of independent electrons on a finer mesh, with the empty bands raised by HSE06's shift. Tauc's line is fitted where α is 30,000 to 200,000 per cm, and no gap is given where it ends well below the cells' lowest transitions. The index is at 633 nm, from ε∞ in a finite field, with that spectrum's dispersion.", "check_against_measurements": {"summary": "Against measurements on dense films and bulk glasses of oxides and oxynitrides, this method's mean error, and its root-mean-square error in a change, were: density 1% low and 5% (45 cases); Young's modulus 18% low and 21% (29 cases); index 1% high and 3% (34 cases); dielectric constant κ 3% low and 37% (76 cases); Tauc gap 13% low and 23% (31 cases, and 1 with no value). Over amorphous materials of all sorts, they were 1% high and 2% for 50 bond lengths, and 1% high and 13% for 53 coordination numbers. No formation energy or thermal conductivity was compared.", "properties": {"density": {"bar": "met", "least_change_taken_as_resolved": "12%"}, "Young's modulus": {"bar": "missed, with an error in a change of 21% (23% among films), against a bar of 11% and 64% for predicting no change", "least_change_taken_as_resolved": "26%"}, "refractive index": {"bar": "missed, with an error in a change of 4.1% among films, against a bar of 3.5% and 19% for predicting no change", "least_change_taken_as_resolved": "7%"}, "dielectric constant κ": {"bar": "missed, with an error in a change of 37% (45% among films), against a bar of 15% and 90% for predicting no change", "least_change_taken_as_resolved": "45%"}, "Tauc gap": {"bar": "missed, with an error in a change of 23%, against a bar of 9% and 39% for predicting no change", "least_change_taken_as_resolved": "26%"}, "mean bond length": {"bar": "missed, with an error in a change of 2.7% among films, against a bar of 2% and 22% for predicting no change", "least_change_taken_as_resolved": "4%"}, "mean coordination number": {"bar": "missed, with an error in a change of 13% (15% among films), against a bar of 10% and 69% for predicting no change", "least_change_taken_as_resolved": "17%"}}}, "atoms_in_the_cell": {"Al": 14, "N": 36, "O": 21, "Si": 27}, "density_g_per_cm3": 2.923, "youngs_modulus_gpa": 181.715, "mean_coordination": 4.073, "mean_bond_length_angstrom": 1.764, "formation_energy_ev_per_atom": -1.756, "static_dielectric_constant": 7.751, "refractive_index": 1.873, "tauc_gap_ev": 5.029, "bulk_modulus_gpa": 141.917, "shear_modulus_gpa": 70.619, "electronic_dielectric_constant": 3.426, "hse06_gap_between_levels_at_gamma_ev": 4.306, "failures": [], "structure_from_the_learned_potential": {"cubic_cell_side_angstrom": 10.406, "positions_angstrom": {"Al": [[2.325, 3.913, 1.968], [10.013, 6.766, 9.127], [5.074, 7.743, 4.425], [9.627, 0.254, 4.394], [3.828, 8.768, 8.183], [7.655, 8.56, 9.808], [8.069, 6.977, 6.103], [2.655, 0.499, 6.254], [5.017, 10.274, 9.947], [5.552, 5.811, 6.451], [0.79, 3.221, 6.985], [7.408, 2.114, 3.177], [8.057, 4.373, 4.566], [6.177, 9.255, 1.684]], "N": [[6.217, 10.373, 5.845], [9.324, 3.458, 6.841], [7.355, 5.23, 6.028], [2.896, 3.974, 0.189], [3.982, 1.702, 6.785], [5.094, 6.325, 3.159], [5.28, 9.971, 8.081], [6.751, 2.19, 7.355], [3.03, 9.749, 9.776], [2.752, 2.418, 2.935], [7.918, 9.23, 8.052], [0.526, 9.281, 4.356], [5.873, 8.393, 10.401], [8.383, 6.934, 9.972], [5.7, 1.434, 3.414], [4.831, 3.661, 1.977], [2.443, 9.446, 7.236], [6.065, 8.949, 3.452], [3.252, 8.062, 3.819], [1.694, 2.036, 5.704], [0.175, 1.485, 3.357], [0.835, 2.729, 8.842], [3.838, 7.019, 9.013], [7.477, 4.524, 8.798], [0.469, 3.669, 1.289], [2.28, 4.318, 6.483], [0.958, 5.466, 9.385], [9.122, 7.223, 4.667], [0.167, 0.011, 8.542], [9.603, 4.555, 3.643], [8.435, 1.998, 1.666], [9.141, 0.672, 6.205], [1.033, 7.967, 9.346], [6.238, 7.641, 6.298], [1.113, 6.537, 4.968], [5.724, 5.534, 0.473]], "O": [[2.704, 0.234, 4.359], [9.19, 6.239, 7.498], [2.51, 5.496, 2.668], [6.259, 0.98, 0.073], [4.306, 3.408, 4.734], [7.917, 9.759, 0.791], [8.381, 4.779, 1.023], [5.118, 4.479, 7.461], [0.391, 1.129, 0.592], [10.356, 6.362, 2.213], [4.018, 6.291, 5.666], [7.971, 0.351, 3.722], [2.014, 6.791, 7.283], [10.075, 8.542, 6.769], [5.295, 3.083, 9.577], [3.602, 7.528, 1.184], [6.955, 4.276, 3.185], [7.867, 2.629, 4.853], [4.507, 10.046, 1.361], [1.926, 9.5, 2.025], [8.706, 1.477, 9.5]], "Si": [[4.432, 2.561, 3.287], [4.826, 7.057, 10.393], [10.361, 1.412, 9.445], [3.117, 9.258, 0.996], [4.549, 3.928, 0.309], [6.152, 3.54, 8.276], [1.303, 3.933, 9.961], [8.42, 4.786, 7.373], [1.71, 1.666, 4.01], [6.387, 0.017, 4.155], [10.214, 6.132, 3.88], [5.501, 1.037, 6.98], [6.504, 9.174, 7.069], [2.093, 6.678, 8.897], [0.141, 7.964, 5.324], [2.072, 9.248, 3.656], [10.159, 2.026, 1.799], [8.282, 2.131, 6.403], [2.4, 5.935, 5.991], [3.475, 6.748, 2.781], [9.733, 4.854, 1.937], [5.764, 5.028, 2.385], [9.383, 9.896, 7.41], [7.554, 5.501, 10.222], [3.272, 3.043, 5.969], [1.551, 9.443, 8.707], [7.832, 1.02, 0.402]]}}, "structure_relaxed_by_dft": {"cubic_cell_side_angstrom": 10.393, "positions_angstrom": {"Al": [[2.31, 3.91, 1.964], [9.991, 6.763, 9.117], [5.087, 7.734, 4.423], [9.62, 0.257, 4.39], [3.83, 8.748, 8.165], [7.647, 8.561, 9.807], [8.064, 6.965, 6.086], [2.643, 0.504, 6.25], [4.987, 10.272, 9.945], [5.548, 5.8, 6.433], [0.797, 3.217, 6.98], [7.395, 2.124, 3.179], [8.055, 4.366, 4.559], [6.175, 9.26, 1.677]], "N": [[6.193, 10.357, 5.836], [9.323, 3.449, 6.833], [7.348, 5.218, 6.022], [2.888, 3.963, 0.189], [3.975, 1.704, 6.79], [5.102, 6.312, 3.154], [5.271, 9.96, 8.078], [6.743, 2.186, 7.345], [3.021, 9.728, 9.765], [2.746, 2.416, 2.924], [7.902, 9.231, 8.055], [0.543, 9.285, 4.38], [5.862, 8.392, 10.39], [8.364, 6.932, 9.963], [5.694, 1.422, 3.401], [4.838, 3.645, 1.968], [2.443, 9.429, 7.221], [6.087, 8.925, 3.444], [3.266, 8.059, 3.815], [1.686, 2.037, 5.702], [0.175, 1.487, 3.355], [0.84, 2.716, 8.829], [3.83, 7.006, 9.003], [7.456, 4.524, 8.779], [0.47, 3.658, 1.278], [2.279, 4.317, 6.476], [0.947, 5.456, 9.377], [9.116, 7.215, 4.652], [0.168, 0.011, 8.532], [9.593, 4.55, 3.623], [8.42, 2.01, 1.663], [9.121, 0.66, 6.198], [1.027, 7.954, 9.325], [6.238, 7.629, 6.29], [1.114, 6.529, 4.949], [5.716, 5.528, 0.476]], "O": [[2.716, 0.246, 4.353], [9.182, 6.23, 7.485], [2.515, 5.485, 2.665], [6.235, 0.983, 0.092], [4.307, 3.395, 4.726], [7.906, 9.756, 0.796], [8.37, 4.77, 1.011], [5.1, 4.462, 7.429], [0.386, 1.115, 0.598], [10.343, 6.363, 2.187], [4.017, 6.289, 5.66], [7.969, 0.356, 3.725], [2.002, 6.787, 7.266], [10.042, 8.522, 6.762], [5.274, 3.077, 9.557], [3.595, 7.513, 1.186], [6.946, 4.245, 3.185], [7.861, 2.627, 4.855], [4.491, 10.027, 1.371], [1.907, 9.479, 2.033], [8.691, 1.481, 9.486]], "Si": [[4.427, 2.55, 3.277], [4.822, 7.053, 10.377], [10.347, 1.408, 9.436], [3.099, 9.243, 1.002], [4.538, 3.919, 0.309], [6.136, 3.533, 8.258], [1.302, 3.923, 9.939], [8.414, 4.774, 7.362], [1.711, 1.668, 4.007], [6.384, 0.009, 4.147], [10.203, 6.127, 3.859], [5.487, 1.034, 6.98], [6.497, 9.166, 7.062], [2.083, 6.662, 8.878], [0.144, 7.954, 5.321], [2.081, 9.239, 3.663], [10.142, 2.022, 1.799], [8.271, 2.124, 6.401], [2.397, 5.93, 5.976], [3.481, 6.738, 2.787], [9.726, 4.847, 1.916], [5.765, 5.014, 2.378], [9.367, 9.881, 7.408], [7.537, 5.5, 10.203], [3.279, 3.047, 5.973], [1.552, 9.431, 8.698], [7.816, 1.028, 0.407]]}}, "run_times": ["melt and quench on the learned potential PET-MAD-S 1.6 (with VASP's single points, to correct its pressure), 6 runs (98 to 100 atoms): 5,438 to 6,387 s each on 4 vCPUs (AMD EPYC).", "r²SCAN+rVV10 relaxation in VASP, 6 runs (98 to 100 atoms): 139 to 408 s each on 16 vCPUs (AMD EPYC, Intel Xeon).", "r²SCAN response to a field in VASP, 4 runs (98 to 100 atoms): 395 to 969 s each on 16 vCPUs (AMD EPYC, Intel Xeon).", "r²SCAN+rVV10 force constants in VASP, 4 runs (98 to 100 atoms): 364 to 588 s each on 16 vCPUs (AMD EPYC, Intel Xeon).", "r²SCAN+rVV10 elastic constants in VASP, 6 runs (98 to 100 atoms): 412 to 1,019 s each on 16 vCPUs (AMD EPYC, Intel Xeon).", "HSE06 levels in VASP, 4 runs (98 to 100 atoms): 69 to 143 s each on 16 vCPUs (AMD EPYC, Intel Xeon).", "r²SCAN optical spectrum in VASP, 4 runs (98 to 100 atoms): 254 to 533 s each on 16 vCPUs (AMD EPYC, Intel Xeon)."]}